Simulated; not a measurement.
{"formula": "Ni3Sn4", "space_group": "C2/m", "property": "lattice thermal conductivity", "of": {"temperature_K": 300}, "method": {"name": "the phonons' Boltzmann equation with three-phonon, four-phonon and isotope scattering but none by electrons, and wave-like tunnelling between branches, on forces from r²SCAN", "program": "The DFT code, phono3py 4.13 and FourPhonon 1.3, with our own scripts for the force constants", "known_error": "In our test on six metals, against the lattice's part in published calculations that have the electrons' scattering, three came within 15% and three were about 2 to 4 times too high, and four carbides and nitrides that we checked for their high values were 4 to 9 times too high."}, "notes": ["The conductivity is a mean over directions, for the perfect lattice as it is at 0 K, whether or not that survives to this temperature.", "The force constants were fitted to the forces in 206 randomly displaced supercells, without the long-range forces of Born charges, which need a gap.", "In r²SCAN the crystal has no gap, or one of under 0.1 eV. Heat that electrons carry, which is most of a good metal's, is left out, and so is their scattering of phonons. In our test, InAs, InSb and black phosphorus, whose calculated gaps are under 0.1 eV, came within 13% of their measured conductivities. Cu, TiC and θ-TaN came within 15% of the lattice's part in published calculations that have that scattering, but W was 4 times as high. Al was about 2 to 3.5 times as high as published even without it.", "The strongest bonds set the cubic forces' share, which says little of a loosely held atom.", "The carriers' medians are weighted by the heat that each mode carries, and that of the free path needn't be the product of the other two. These medians follow whichever modes still carry the heat, so more scattering can raise them.", "Branches are counted from the lowest at each wavevector.", "The phonons' mesh has 1,650 wavevectors, and a listed mode's share of the heat is that of all its equivalent wavevectors together. The modes nearest Γ also stand for the longer waves that the mesh misses, so their shares, and those of the lowest frequencies, depend on the mesh.", "Tunnelling between branches is in the conductivity, and is left out of the shares of the heat and of the medians. Tunnelling isn't calculated again for any figure in grains, with one isotope or without four-phonon scattering.", "The grains' walls are taken to scatter every phonon.", "The heat capacity and the diffusivity too are the vibrations' alone.", "The supercells' electrons are smeared by 0.2 eV, which weakens any anomaly that comes from the Fermi surface.", "Wavevectors q are in the reciprocal axes of the conventional cell.", "The values leave out spin–orbit coupling.", "The remaining notes are on the crystal's structure and ground state.", "r²SCAN puts grey tin, the reference for Sn, about 0.1 eV per atom too far below white tin, the metal (against the real difference in Mehl et al., arXiv:2010.07168). So a metal's formation energy can be about 0.1 eV too high for each Sn atom, as our fit to measured intermetallics also finds, with a wide scatter. That changes its energy above the hull only where elemental Sn is a competing phase."], "values": {"conductivity_W_per_m_K": 3.9, "conductivity_by_axis_W_per_m_K": {"a": 3.7, "b": 4.2, "c": 4.1}, "principal_conductivities_W_per_m_K": [3.4, 4.2, 4.2], "isotopically_pure_conductivity_W_per_m_K": 4.0, "conductivity_in_100_nm_grains_W_per_m_K": 2.8, "lattice_thermal_diffusivity_mm2_per_s": 1.8, "isochoric_heat_capacity_MJ_per_m3_K": 2.24, "heat_carriers": {"median_free_path_nm": 26, "median_speed_km_per_s": 2.3, "median_lifetime_ps": 10, "percent_of_heat_capacity_that_carries_half_the_heat": 1.1}, "frequency_below_which_heat_is_carried_cm-1": {"50%": 55, "90%": 122}, "percent_of_heat_by_frequency_cm-1": {"0 to 20": 9, "20 to 40": 26, "40 to 60": 23, "60 to 80": 17, "80 to 100": 8, "100 to 120": 7, "120 to 140": 5, "140 to 160": 2, "over 160": 3}, "percent_of_heat_by_branch": {"1": 23, "2": 25, "3": 28, "4": 2, "5": 4, "6": 2, "7 to 21": 15}, "modes_that_carry_the_most_heat": [{"branch": 3, "at": "q = (1/5, 0, 0)", "equivalent_wavevectors": 2, "frequency_cm-1": 26, "speed_km_per_s": 4.6, "lifetime_ps": 67, "percent_of_heat": 2.7}, {"branch": 3, "at": "q = (0, 1/15, 0)", "equivalent_wavevectors": 2, "frequency_cm-1": 25, "speed_km_per_s": 4.5, "lifetime_ps": 63, "percent_of_heat": 2.4}, {"branch": 3, "at": "q = (0, 1/15, 1/11)", "equivalent_wavevectors": 4, "frequency_cm-1": 39, "speed_km_per_s": 4.7, "lifetime_ps": 29, "percent_of_heat": 2.1}, {"branch": 3, "at": "q = (1/5, 1/15, −1/11)", "equivalent_wavevectors": 4, "frequency_cm-1": 41, "speed_km_per_s": 4.5, "lifetime_ps": 24, "percent_of_heat": 1.6}, {"branch": 3, "at": "q = (0, 0, 1/11)", "equivalent_wavevectors": 2, "frequency_cm-1": 27, "speed_km_per_s": 4.5, "lifetime_ps": 38, "percent_of_heat": 1.6}, {"branch": 3, "at": "q = (1/5, 1/15, 0)", "equivalent_wavevectors": 4, "frequency_cm-1": 36, "speed_km_per_s": 4.4, "lifetime_ps": 21, "percent_of_heat": 1.4}, {"branch": 2, "at": "q = (1/5, 1/15, 0)", "equivalent_wavevectors": 4, "frequency_cm-1": 22, "speed_km_per_s": 2.9, "lifetime_ps": 47, "percent_of_heat": 1.3}, {"branch": 1, "at": "q = (0, 1/15, 0)", "equivalent_wavevectors": 2, "frequency_cm-1": 12, "speed_km_per_s": 2.2, "lifetime_ps": 130, "percent_of_heat": 1.2}], "heat_capacity_weighted_anharmonic_linewidth_percent_of_frequency": 1.7, "cubic_forces_at_classical_thermal_displacements_percent_of_harmonic": 20, "four_phonon_percent_of_heat_carrying_phonons_scattering": 6, "tunnelling_percent_of_conductivity": 4}, "measured": ["Measured: thermal conductivity 19.6 W/(m K) (293 K).", "Measured: thermal conductivity 0.196 W/(cm K) (monoclinic).", "Measured: thermal conductivity 0.198 W/(cm K) (298 K)."], "structure": {"cell": {"a": 12.183, "b": 4.059, "c": 5.2, "beta": 105.06}, "sites": [["Ni", "2a", 0, 0, 0], ["Ni", "4i", 0.2154, 0, 0.3364], ["Sn", "4i", 0.1722, 0, 0.8128], ["Sn", "4i", 0.4274, 0, 0.6864]], "relaxed_in": "r²SCAN", "starting_structure": "a measured one from the Crystallography Open Database"}, "ground_state": {"method": "r²SCAN", "program": "dft", "energy_above_hull_meV_per_atom": 7, "magnetic_order": "none"}, "notes_on_the_results": {"notes": ["The direction of the lowest principal value lies 23° from the normal to b and c.", "The conductivity would be 7% higher without four-phonon scattering, and unchanged in the relaxation-time approximation.", "Our own correction for the longest sound waves, which phono3py's mesh samples poorly, gives 11% of the conductivity.", "A separate calculation of its harmonic spectrum, by frozen waves, found no imaginary mode at its own wavevectors."]}, "run_times": {"this_property": ["Drawing of randomly displaced supercells: 1 s on 4 vCPUs (Intel Xeon).", "r²SCAN single point, 210 runs: from 13 s (21 atoms, 40 k-points) to 2.5 min (35 atoms, 3×3×3 k-mesh) on 16 vCPUs, summing to 2.0 h.", "phono3py and FourPhonon, phonon Boltzmann transport with three-phonon scattering and randomly sampled four-phonon processes, after a fit of force constants to given forces (7 atoms, 1,650 three-phonon q-points): 6.7 min on 16 vCPUs (AMD EPYC).", "Together these used 34 vCPU-hours."]}}